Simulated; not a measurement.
{"formula": "Ba2MnRhO6", "space_group": "Fm-3m", "property": "relaxed structure and formation energy", "method": {"name": "r²SCAN+U (U = 1.7 eV on Mn)", "program": "dft", "known_error": "On oxides and halides with a U in our tests, it missed measured formation enthalpies by 0.03 eV per atom and volumes by 1% on average. Its competing phases and elements may have used any of our builds. Put on one zero, their energies agreed within 0.13 meV per atom in nine of ten, but about one magnetic run in fifty ended in another state."}, "notes": ["A learned potential took the relaxation's first steps, and DFT finished it. No distortion of lower symmetry was looked for, except any that an order of spins or orbitals brings, so the crystal may be unstable against one.", "The hull is built from a list of measured and predicted phases of these elements, in the same method. Most of those were relaxed by a learned potential and then loosely by DFT, which in a few left the potential's cell as it was.", "The energies of the metals with a U, and of O₂, F₂ and Cl₂, each have a shift that is fitted to measured formation enthalpies.", "The states at the Fermi level are averaged over about 0.1 eV.", "The formation energy is relative to bcc Ba, Mn's fitted energy, fcc Rh and O₂'s fitted energy.", "Our list of phases has no other structure of this formula, so none was compared.", "The calculation leaves out spin–orbit coupling, which is strong on Rh, and can change or remove the moments, and with them the order and any gap.", "r²SCAN+U can choose the wrong magnetic order, or give one to a crystal that really has none."], "caution": "Some of these results are doubtful; see the notes after them.", "structure": {"cell": {"a": 7.988}, "sites": [["Ba", "8c", 0.25, 0.25, 0.25], ["Mn", "4a", 0, 0, 0], ["Rh", "4b", 0.5, 0.5, 0.5], ["O", "24e", 0.2492, 0, 0]], "relaxed_in": "r²SCAN+U (U = 1.7 eV on Mn)", "before_relaxation": {"source": "a calculated one from the Alexandria database", "space_group": "Fm-3m", "cell": {"a": 8.167}, "sites": [["Ba", "8c", 0.25, 0.25, 0.25], ["Mn", "4a", 0, 0, 0], ["Rh", "4b", 0.5, 0.5, 0.5], ["O", "24e", 0.2548, 0, 0]]}}, "values": {"formation_energy_eV_per_atom": -2.137, "energy_above_hull_meV_per_atom": 109, "band_gap_eV": 0.0, "states_at_fermi_level_per_eV_per_atom": 0.43, "unenhanced_sommerfeld_coefficient_mJ_per_K2_per_mol_of_atoms": 1.02, "density_g_per_cm3": 6.89, "volume_Å3_per_atom": 12.74, "magnetic_order": "ferromagnetic", "kind_of_order_is_decided_in_this_method": true, "net_moment_μB_per_formula_unit": 5.76, "dimensions_of_bonding": 3, "is_polar": false, "nearest_neighbours_Å": {"Mn–O": 1.99, "Rh–O": 2.0, "Ba–O": 2.82}, "neighbours": {"Ba": "12 O at 2.82 Å [BaO₁₂ cuboctahedron]", "Mn": "6 O at 1.99 Å [MnO₆ octahedron]", "Rh": "6 O at 2.00 Å [RhO₆ octahedron]", "O": "1 Mn at 1.99 Å, 1 Rh at 2.00 Å (Mn–O–Rh 180°) and 4 Ba at 2.82 Å"}, "shortest_distances_of_other_pairs_Å": {"Ba–Mn": 3.46, "Ba–Rh": 3.46, "Ba–Ba": 3.99, "Mn–Rh": 3.99}, "lowest_mixture_of_other_formulas": [{"formula": "BaMnO3", "space_group": "P6_3/mmc", "share_of_atoms": 0.5, "formation_energy_eV_per_atom": -2.539, "structure_is_from": "the Materials Project"}, {"formula": "BaRhO3", "space_group": "Pnma", "share_of_atoms": 0.5, "formation_energy_eV_per_atom": -1.953, "structure_is_from": "our own calculations"}], "energy_above_that_mixture_meV_per_atom": 109}, "notes_on_the_results": {"notes": ["Through its 12 O, Ba shares faces with 6 Ba, 4 Mn and 4 Rh, and corners with 12 Ba. Through its 6 O, Mn shares faces with 8 Ba, and corners with 6 Rh. Through its 6 O, Rh shares faces with 8 Ba, and corners with 6 Mn.", "Occupations of the d shells' natural orbitals, out of 1 for each spin, with U = 1.7 eV on Mn: Mn, majority 1.00 × 3, 0.66 × 2 and minority 0.20 × 2, 0.12 × 3.", "The electrons with a U may settle in several states, and this is the lowest that a search found in this cell.", "The crystal comes out as a metal with its U, which suits insulators: a U favours moments, and an order of charges or orbitals that would open a gap can be missed."]}, "run_times": {"relaxation_and_ground_state": ["The learned potential PET-OMat, first guess at the structure, which DFT may not use (10 atoms): 13 s on 4 vCPUs (AMD EPYC).", "r²SCAN+U single point, 30 runs (spin-polarised): from 7 s (10 atoms, 4×4×4 k-mesh) to 42 s (20 atoms, 108 k-points, light settings) on 4 vCPUs, summing to 7.0 min.", "r²SCAN+U single point, 7 runs (spin-polarised): from 13 s (40 atoms, 54 k-points, light settings) to 71 s (40 atoms, 256 k-points) on 16 vCPUs, summing to 3.8 min.", "r²SCAN+U search for the lowest filling of the orbitals, 2 runs (10 atoms, spin-polarised, light settings): 5 s (3×3×3 k-mesh) and 8 s (16 k-points) on 4 vCPUs (AMD EPYC).", "r²SCAN+U relaxation, 9 runs (spin-polarised): from 13 s (10 atoms, 7×7×7 k-mesh, 7 steps) to 1.9 min (40 atoms, 256 k-points, 9 steps) on 16 vCPUs, summing to 7.2 min.", "r²SCAN+U single point with band energies (10 atoms, 1,024 k-points, bands at 72 k-points, spin-polarised): 35 s on 16 vCPUs (Intel Xeon).", "Together these used 3.6 vCPU-hours."]}}